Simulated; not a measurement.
{"formula": "Mg6CdZnO8", "space_group": "P4/mmm", "property": "orbital make-up of the electronic states", "method": {"name": "r²SCAN, with Löwdin's projections of the states", "program": "our DFT code", "known_error": "In our tests on 61 crystals, our DFT code and VASP agreed within 0.05 eV on a centre and 1 point on a share nine times in ten, but another choice of orbitals often changes a share by 10 to 60% of itself, and typically moves a centre by 0.1 eV, or by 0.3 for an early metal's d and 0.7 for a metal's p."}, "notes": ["Our DFT code projects the states on free atoms' orbitals, made orthogonal by Löwdin's method, and our own script averages over energy, so counts and shares are approximate.", "A shell's centre is the mean energy of the middle 80% of its filled states, over all its element's atoms, and its marks are the means around their 10% and 90% points. Its count includes its share of the bonds, so a formally empty shell has one too.", "What a shell has below the lowest energy that is counted, as in the 2s bands of N, O and F, is left out, so its count can be short.", "In our tests against measurement (in arXiv:1505.05245 and arXiv:2007.11150), r²SCAN put the d states of Zn and Cd 1.6 to 3.2 eV too high.", "Energies are from the valence-band top, and states are counted down to −12 eV, or −17 for Cd 4d and Zn 3d. A shell may have gaps between its marks, so its centre is a mean and needn't be a level. Weight in a distant band can pull a mark far out, and the centre too.", "The shares of the highest filled and the lowest empty state are means over any states that are degenerate with them. Those within 0.3 eV can differ, since a flatter band nearby can outweigh that state.", "The remaining notes are on the crystal's structure and ground state.", "The gap of an oxide of Zn, Cd, In or tetravalent Sn in r²SCAN is often half the real one."], "caution": "Some of these results are doubtful; see the notes after them.", "structure": {"cell": {"a": 4.311, "c": 8.585}, "sites": [["Mg", "1a", 0, 0, 0], ["Mg", "1c", 0.5, 0.5, 0], ["Mg", "4i", 0, 0.5, 0.2446], ["Cd", "1b", 0, 0, 0.5], ["Zn", "1d", 0.5, 0.5, 0.5], ["O", "2e", 0, 0.5, 0.5], ["O", "2f", 0, 0.5, 0], ["O", "2g", 0, 0, 0.2336], ["O", "2h", 0.5, 0.5, 0.2478]], "relaxed_in": "r²SCAN", "starting_structure": "a calculated one from the Alexandria database"}, "values": {"filled_shells": {"Cd 4d": {"electrons_per_atom": 9.9, "centre_eV": -7.42, "lower_mark_eV": -8.3, "upper_mark_eV": -4.1}, "Zn 3d": {"electrons_per_atom": 9.9, "centre_eV": -5.98, "lower_mark_eV": -6.7, "upper_mark_eV": -4.0}, "O 2p": {"electrons_per_atom": 5.5, "centre_eV": -3.56, "lower_mark_eV": -6.0, "upper_mark_eV": -2.0}}, "shares_within_0.3_eV_of_the_valence_band_top_percent": {"O 2p": 76, "Cd 4d": 23, "the rest": 2}, "shares_within_0.3_eV_of_the_conduction_band_bottom_percent": {"O 2p": 10, "the rest": 90}, "shares_of_the_highest_filled_state_percent": {"O 2p": 76, "Cd 4d": 23, "the rest": 1}, "shares_of_the_lowest_empty_state_percent": {"O 2p": 6, "the rest": 94}}, "ground_state": {"method": "r²SCAN", "program": "our DFT code", "energy_above_hull_meV_per_atom": 77, "magnetic_order": "none"}, "notes_on_the_results": {"notes": ["The rest of the states lies in shells that aren't named, such as most elements' outer s, or in no orbital, as between the atoms. At the conduction-band bottom it is so large that the named shells are a poor description. Most metals' empty p shells aren't projected on, so their neighbours' counts and shares take in part of that weight."]}, "run_times": {"this_property": ["Our DFT code, r²SCAN single point with density of states (16 atoms, 108 k-points, 1,183-point k-mesh for the density of states): 12 s on 16 vCPUs (AMD EPYC)."]}}